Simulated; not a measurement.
{"formula": "BaCu6Si2", "space_group": "P4/mmm", "property": "electric field gradients and quadrupole couplings", "method": {"name": "r²SCAN", "program": "dft", "known_error": "In our tests on 74 crystals, 83 quadrupole couplings of various elements lay typically 10% from the measured ones, and within 25% four times in five, though small ones can be far off."}, "notes": ["The gradients are for atoms at rest. Vzz is the tensor's principal value of largest size. A coupling is the size of eQVzz/h, for the isotope's tabulated quadrupole moment Q (Stone, IAEA, INDC(NDS)-0833, 2021). A site's number counts its element's sites in the structure's order."], "caution": "Some of these results are doubtful; see the notes after them.", "values": {"sites": {"Ba": {"Vzz_1e21_V_per_m2": -5.98, "asymmetry": 0.0, "isotope": "137Ba", "quadrupole_coupling_size_MHz": 34.1, "highest_NQR_line_MHz": 17.1}, "Cu1": {"Vzz_1e21_V_per_m2": 1.62, "asymmetry": 0.0, "Vzz_axis": "along c", "isotope": "63Cu", "quadrupole_coupling_size_MHz": 8.61, "highest_NQR_line_MHz": 4.3}, "Cu2": {"Vzz_1e21_V_per_m2": -0.21, "asymmetry": 0.0, "Vzz_axis": "along c (towards a neighbouring Si)", "isotope": "63Cu", "quadrupole_coupling_size_MHz": 1.12, "highest_NQR_line_MHz": 0.559}, "Cu3": {"Vzz_1e21_V_per_m2": -1.86, "asymmetry": 0.44, "Vzz_axis": "at right angles to c", "isotope": "63Cu", "quadrupole_coupling_size_MHz": 9.89, "highest_NQR_line_MHz": 5.1}, "Si": {"Vzz_1e21_V_per_m2": 1.06, "asymmetry": 0.0}}}, "structure": {"cell": {"a": 4.127, "c": 8.785}, "sites": [["Ba", "1a", 0, 0, 0], ["Cu", "1b", 0, 0, 0.5], ["Cu", "1d", 0.5, 0.5, 0.5], ["Cu", "4i", 0, 0.5, 0.3396], ["Si", "2h", 0.5, 0.5, 0.2166]], "relaxed_in": "r²SCAN", "starting_structure": "a calculated one from the Alexandria database"}, "ground_state": {"method": "r²SCAN", "program": "dft", "energy_above_hull_meV_per_atom": 74, "magnetic_order": "none"}, "notes_on_the_results": {"notes": ["At Cu1, a coarser mesh of k-points changes the gradient by 5%.", "At Cu2, a coarser mesh of k-points changes the gradient by 22%.", "By Löwdin's projections, Cu1's d orbitals hold 9.83 electrons, and dxy + dx²−y² − (dxz + dyz)/2 − dz² is −0.01, with z along the axis of Vzz; Cu2's d orbitals hold 9.74 electrons, and dxy + dx²−y² − (dxz + dyz)/2 − dz² is +0.07, with z along the axis of Vzz; Cu3's d orbitals hold 9.74 electrons, and dxy + dx²−y² − (dxz + dyz)/2 − dz² is +0.06, with z along the axis of Vzz. These counts move charge from anions to cations, so they compare only between sites with like neighbours, and to about 0.03 electron. A positive imbalance makes Vzz more positive, but uneven p orbitals, which aren't counted, often outweigh it.", "At Ba and Si, a coarser mesh of k-points may change the gradient by up to a quarter, or by 0.04 × 10²¹ V/m² where it is small."]}, "run_times": {"this_property": ["r²SCAN single point with electric field gradients (9 atoms, 2,700 k-points): 11 s on 16 vCPUs (AMD EPYC).", "r²SCAN single point with electric field gradients (9 atoms, 1,210 k-points): 48 s on 4 vCPUs (Intel Xeon).", "r²SCAN single point (9 atoms, 576 k-points): 39 s on 4 vCPUs (Intel Xeon).", "Together these used 8.7 vCPU-minutes."]}}